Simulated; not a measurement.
{"formula": "Ta2Mo4Ga3C3", "space_group": "C2/c", "property": "Bader charges", "method": {"name": "r²SCAN, with Bader's analysis of the density", "program": "our DFT code", "known_error": "In our tests on over 100 crystals, our DFT code's and VASP's mean charges of an element differed by 0.01 e in the median, and by about 0.3 e at most, in perchlorates, where our DFT code's match a calculation with all the electrons."}, "notes": ["A Bader charge is not an oxidation state: in a salt it's usually smaller, and in an alloy it also counts how the atoms share the space.", "Our own script averages the atoms' charges, and gives any maximum of the density on a bond between two like atoms of a non-metal or metalloid to those atoms.", "Electrons between the atoms, as in an electride, count as an atom's unless the density has a maximum there.", "The values leave out spin–orbit coupling."], "values": {"mean_charges_e": {"Ta": 1.48, "Mo": 0.8, "Ga": -0.4, "C": -1.65}, "mean_basin_volumes_Å3": {"Ta": 13.4, "Mo": 14.0, "Ga": 17.0, "C": 9.7}}, "structure": {"cell": {"a": 9.264, "b": 5.361, "c": 13.462, "beta": 103.17}, "sites": [["Ta", "8f", 0.0539, 0.0853, 0.9054], ["Mo", "8f", 0.1126, 0.4221, 0.0862], ["Mo", "8f", 0.2183, 0.4138, 0.4136], ["Ga", "4e", 0, 0.5563, 0.25], ["Ga", "8f", 0.1798, 0.0974, 0.2488], ["C", "4c", 0.25, 0.25, 0], ["C", "8f", 0.0806, 0.2426, 0.4998]], "relaxed_in": "r²SCAN", "starting_structure": "a calculated one from the Open Quantum Materials Database"}, "ground_state": {"method": "r²SCAN", "program": "our DFT code", "energy_above_hull_meV_per_atom": 68, "magnetic_order": "none"}, "run_times": {"this_property": ["Our DFT code, r²SCAN single point with Bader charges (24 atoms, 300 k-points): 53 s on 16 vCPUs (Intel Xeon)."]}}